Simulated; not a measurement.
{"formula": "CsAuO", "space_group": "I4/mmm", "property": "large polarons", "method": {"name": "r²SCAN+rVV10, by Fröhlich's model and Feynman's solution of it, from the band masses, the Born charges and the vibrations at Γ, with the response to a field in r²SCAN", "program": "dft", "known_error": "In our tests on six simple semiconductors and halides, the electrons' coupling lay within 20% of the value that follows from measurements in five (listed by Devreese, arXiv:cond-mat/0004497) and was half of it in CuCl (whose measured phonon we took from memory), and holes, edges of d or f bands and compounds of Pb, Bi or Po weren't tested."}, "notes": ["Spin–orbit coupling is left out. Where an edge is made of the levels of Au, other than s levels, it can change that carrier's mass severalfold, and the other values change with the mass.", "Masses are in electron masses, at the polar phonons' energy from each band edge, and α is the Fröhlich coupling. The model leaves out short-range forces, which can trap a carrier whatever its α.", "Here k is in the reciprocal vectors of the cell that is given.", "The remaining notes are on the crystal's structure and ground state.", "In our tests on compounds of Rh, Ir, Pd, Pt or Au with oxygen or a halogen, the gap in r²SCAN+rVV10 was typically 30 to 50% narrower than HSE06's, which may itself be too wide."], "caution": "The crystal's structure or ground state is in some doubt; see the notes after the results.", "structure": {"cell": {"a": 10.092, "c": 6.137}, "sites": [["Cs", "8i", 0.2981, 0, 0], ["Au", "8h", 0.3532, 0.3532, 0], ["O", "8j", 0.2163, 0.5, 0]], "relaxed_in": "r²SCAN+rVV10", "starting_structure": "a calculated one from the Materials Project"}, "values": {"electron_frohlich_coupling": 1.97, "electron_polaron_binding_meV": 37, "electron_polaron_mass_m_e": 0.46, "hole_frohlich_coupling": 10.4, "hole_polaron_binding_meV": null, "hole_polaron_mass_m_e": null, "mean_longitudinal_polar_phonon_meV": 18}, "ground_state": {"method": "r²SCAN+rVV10", "program": "dft", "energy_above_hull_meV_per_atom": 0, "magnetic_order": "none"}, "notes_on_the_results": {"notes": ["ε∞ is 3.88 and ε₀ is 6.93, and 1/ε∞ − 1/ε₀, as a mean over directions, is 0.114. The longitudinal polar modes that screen most lie between 12 and 70 meV. One mean stands for them only roughly.", "Electrons, at Γ: the conductivity mass is 0.31, and α uses ⟨√m⟩² = 0.34. Summed over the polar modes, α is 1.97, and with a mean phonon of 18 meV the length √(ħ/2mω) is 25.0 Å. The polaron is bound by 36.7 meV, and its mass is 0.46. With the band's anisotropy, the coupling adds to the polaron's mass, to first order, as α = 2.17 would in a round band. By direction and band, the masses run from about 0.23 to 0.97 or more, so one mass stands for them only roughly.", "Holes, at the zone-boundary point k = (0.5, 0.5, 0): the conductivity mass is 5.3, and α uses ⟨√m⟩² = 10. Summed over the polar modes, α is 10.41, and with a mean phonon of 19 meV the length √(ħ/2mω) is 4.4 Å. The polaron is bound by 266 meV, and its mass is 2700. With the band's anisotropy, the coupling adds to the polaron's mass, to first order, as α = 19.25 would in a round band. By direction and band, the masses run from about 1.8 to 120 or more, so one mass stands for them only roughly. The polaron's binding and mass count as no value, since so strongly coupled a carrier may well trap itself and hop, which a large polaron's model doesn't describe.", "Each band within 0.12 eV of an edge is calculated out to 0.4 Å⁻¹ from it, and interpolated smoothly between the calculated directions. The conductivity mass is from the carriers' mean squared speed in those bands, by Boltzmann's weights. Their kT is set to two fifths of the phonons' energy, so that a parabolic band's current would be carried at that energy.", "For the coupling and the range of masses, a band is taken as a parabola in each direction, which understates α and the polaron's mass where it flattens further out. Where it doesn't reach the phonons' energy, the parabola is fitted where it comes nearest to that, and is rough. In the coupling, a split-off band counts by its Boltzmann factor at 300 K, or is left out if it's over 0.04 eV away and flat in some direction. A polaron's mass is the conductivity mass times the factor that Feynman's whole solution gives for the ellipsoid that best fits its band.", "The remaining notes are on the crystal's structure and ground state.", "Learned potentials relaxed some other structures of this formula and put them higher, and DFT didn't calculate them, so one may still be lower."]}, "run_times": {"this_property": ["r²SCAN+rVV10 finite-difference Γ-point phonons with their ground state (12 atoms, 45 k-points): 30 s on 16 vCPUs (AMD EPYC).", "r²SCAN DFPT permittivity and Born charges with their ground state (12 atoms, 45 k-points, further k-points of its own for the field's response): 19 s on 16 vCPUs (AMD EPYC).", "r²SCAN+rVV10 single point with band energies, 2 runs (12 atoms, 32 k-points): 7 s (bands at 42 k-points) and 11 s (bands at 49 k-points) on 16 vCPUs (AMD EPYC).", "Together these used 18 vCPU-minutes."]}}